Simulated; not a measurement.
{"series": "On the (10-14) face of a dichloride of the CdCl₂ type, Htfac hands one tfac to a metal atom, and leaves with one of the surface's halogen atoms", "what_changes": "the compound", "about": "These values are gathered from the members' own records, and the series may have further members that aren't given here. A pair of members is compared in the methods that have both. The methods disagree on it if two put it in opposite orders, each by more than any stated margin, and it's otherwise too close to tell if one is within that margin. Signs are counted likewise. A percentage is null where the mean size is within the margin. Agreement between methods doesn't show that they're right.", "quantities": [{"quantity": "the adsorption energy, in eV", "methods_and_checks": ["A model of a step in thermal atomic layer etching. Materials and reagents are varied systematically, so this pair needn't be a known or workable etch. A star marks what is bound to the surface. Each gas is the one written molecule, though some would condense or form dimers, as those of Al and Ga do strongly. Plane-wave PAW DFT on slabs in the DFT code, with no zero-point terms. A learned potential proposed the structures, r²SCAN+rVV10 converged them, and any other method is a single point on those. This sort missed our check against the temperatures at which chlorosilanes begin to exchange Cl for F on fluoride powders, which tests only an order. Over 14 cases, the path's highest point over the free reagent in r²SCAN+rVV10 put 16 of 22 like pairs (73%) in the measured order, where the mark was 75% and chance gives 50%. No other reagent or sort of surface was tested. Si(CH₃)₄, which doesn't react, lay above SiCl₄ on 5 of the 5 fluorides that have both values, where the mark was 5 of 6. No single step's measured barrier was found. RPBE has no dispersion term, so can put a state that dispersion binds, as it does a large adsorbed molecule, far too high. The methods' agreement is therefore also counted without it. A search with twice the effort and another seed led DFT to a highest saddle or a product over 0.1 eV lower in 8 of 28 repeated cases (by up to 1.19 eV), and to another sort of outcome in 3. On bare oxides alone, it found a lower one in 4 of 7. "], "members": [{"member": "MgCl₂", "note": "Cl* + Htfac → tfac* + HCl. tfac is trifluoroacetylacetonate. Its own record lists a doubt.", "r²SCAN+rVV10": -1.08, "HSE06-D3(BJ)": -0.98, "rev-vdW-DF2": -0.9, "RPBE": -0.04, "ωB97M-V": -1.14}, {"member": "NiCl₂", "note": "Cl* + Htfac → tfac* + HCl. tfac is trifluoroacetylacetonate.", "r²SCAN+rVV10": -0.96, "HSE06-D3(BJ)": -0.78, "rev-vdW-DF2": -0.69, "RPBE": 0.3, "ωB97M-V": -1.02}], "agreement": {"margin": 0.03, "all methods but RPBE": {"on_each_member's_sign": {"agree": 2, "disagree": 0}, "on_each_pair's_order": {"agree": 1, "disagree": 0}}, "all methods": {"on_each_member's_sign": {"agree": 1, "disagree": 1}, "on_each_pair's_order": {"agree": 1, "disagree": 0}}, "HSE06-D3(BJ) against r²SCAN+rVV10": {"on_each_member's_sign": {"agree": 2, "disagree": 0}, "on_each_pair's_order": {"agree": 1, "disagree": 0}, "mean_difference": 0.14, "mean_absolute_difference_as_percent_of_the_mean_size": 13.7, "mean_absolute_difference_in_changes_between_members_as_percent_of_their_mean_size": 66.7}, "rev-vdW-DF2 against r²SCAN+rVV10": {"on_each_member's_sign": {"agree": 2, "disagree": 0}, "on_each_pair's_order": {"agree": 1, "disagree": 0}, "mean_difference": 0.225, "mean_absolute_difference_as_percent_of_the_mean_size": 22.1, "mean_absolute_difference_in_changes_between_members_as_percent_of_their_mean_size": 75.0}, "ωB97M-V against r²SCAN+rVV10": {"on_each_member's_sign": {"agree": 2, "disagree": 0}, "on_each_pair's_order": {"agree": 1, "disagree": 0}, "mean_difference": -0.06, "mean_absolute_difference_as_percent_of_the_mean_size": 5.9, "mean_absolute_difference_in_changes_between_members_as_percent_of_their_mean_size": 0.0}, "RPBE against r²SCAN+rVV10": {"on_each_member's_sign": {"agree": 1, "disagree": 1}, "on_each_pair's_order": {"agree": 1, "disagree": 0}, "mean_difference": 1.15, "mean_absolute_difference_as_percent_of_the_mean_size": 112.7, "mean_absolute_difference_in_changes_between_members_as_percent_of_their_mean_size": 183.3}}}, {"quantity": "the reaction energy, in eV", "methods_and_checks": ["A model of a step in thermal atomic layer etching. Materials and reagents are varied systematically, so this pair needn't be a known or workable etch. A star marks what is bound to the surface. Each gas is the one written molecule, though some would condense or form dimers, as those of Al and Ga do strongly. Plane-wave PAW DFT on slabs in the DFT code, with no zero-point terms. A learned potential proposed the structures, r²SCAN+rVV10 converged them, and any other method is a single point on those. This sort missed our check against the temperatures at which chlorosilanes begin to exchange Cl for F on fluoride powders, which tests only an order. Over 14 cases, the path's highest point over the free reagent in r²SCAN+rVV10 put 16 of 22 like pairs (73%) in the measured order, where the mark was 75% and chance gives 50%. No other reagent or sort of surface was tested. Si(CH₃)₄, which doesn't react, lay above SiCl₄ on 5 of the 5 fluorides that have both values, where the mark was 5 of 6. No single step's measured barrier was found. RPBE has no dispersion term, so can put a state that dispersion binds, as it does a large adsorbed molecule, far too high. The methods' agreement is therefore also counted without it. A search with twice the effort and another seed led DFT to a highest saddle or a product over 0.1 eV lower in 8 of 28 repeated cases (by up to 1.19 eV), and to another sort of outcome in 3. On bare oxides alone, it found a lower one in 4 of 7. "], "members": [{"member": "MgCl₂", "note": "Cl* + Htfac → tfac* + HCl. tfac is trifluoroacetylacetonate. The surface after is in the lowest form that was found with the ligand on that atom, and not the path's own. Its own record lists a doubt.", "r²SCAN+rVV10": -0.11, "rev-vdW-DF2": -0.06, "RPBE": 0.42, "HSE06-D3(BJ)": -0.05, "ωB97M-V": -0.2}, {"member": "NiCl₂", "note": "Cl* + Htfac → tfac* + HCl. tfac is trifluoroacetylacetonate. HSE06-D3(BJ) is less sure here.", "r²SCAN+rVV10": 0.19, "HSE06-D3(BJ)": 0.31, "rev-vdW-DF2": 0.34, "RPBE": 0.87, "ωB97M-V": 0.1}], "agreement": {"margin": 0.03, "all methods but RPBE": {"on_each_member's_sign": {"agree": 2, "disagree": 0}, "on_each_pair's_order": {"agree": 1, "disagree": 0}}, "all methods": {"on_each_member's_sign": {"agree": 1, "disagree": 1}, "on_each_pair's_order": {"agree": 1, "disagree": 0}}, "rev-vdW-DF2 against r²SCAN+rVV10": {"on_each_member's_sign": {"agree": 2, "disagree": 0}, "on_each_pair's_order": {"agree": 1, "disagree": 0}, "mean_difference": 0.1, "mean_absolute_difference_as_percent_of_the_mean_size": 66.7, "mean_absolute_difference_in_changes_between_members_as_percent_of_their_mean_size": 33.3}, "HSE06-D3(BJ) against r²SCAN+rVV10": {"on_each_member's_sign": {"agree": 2, "disagree": 0}, "on_each_pair's_order": {"agree": 1, "disagree": 0}, "mean_difference": 0.09, "mean_absolute_difference_as_percent_of_the_mean_size": 60.0, "mean_absolute_difference_in_changes_between_members_as_percent_of_their_mean_size": 20.0}, "ωB97M-V against r²SCAN+rVV10": {"on_each_member's_sign": {"agree": 2, "disagree": 0}, "on_each_pair's_order": {"agree": 1, "disagree": 0}, "mean_difference": -0.09, "mean_absolute_difference_as_percent_of_the_mean_size": 60.0, "mean_absolute_difference_in_changes_between_members_as_percent_of_their_mean_size": 0.0}, "RPBE against r²SCAN+rVV10": {"on_each_member's_sign": {"agree": 1, "disagree": 1}, "on_each_pair's_order": {"agree": 1, "disagree": 0}, "mean_difference": 0.605, "mean_absolute_difference_as_percent_of_the_mean_size": 403.3, "mean_absolute_difference_in_changes_between_members_as_percent_of_their_mean_size": 50.0}}}]}